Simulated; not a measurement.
{"formula": "GaAl2(PO4)3", "space_group": "C2", "property": "elastic stiffness", "method": {"name": "r²SCAN, from the stresses under strains of about 1% with the atoms relaxed, at 0 K", "program": "dft", "known_error": "In our tests of r²SCAN on semiconductors and insulators without moments, the bulk modulus was typically 6% from the measured one (167 crystals), and the shear modulus 4%, mostly too high (57)."}, "notes": ["The constants are the independent ones, in Voigt's notation, with x along a and y in the plane of a and b.", "The first three moduli are a polycrystal's, as Hill's means of Reuss's and Voigt's bounds, and they give the sound speeds and the Debye temperature. The hydrostatic bulk modulus is a single crystal's, in the limit of zero pressure. The minimum conductivity is Cahill's estimate of what vibrations alone would carry in the same solid fully disordered, at high temperature, and isn't the crystal's.", "An elastically stable crystal can still have unstable vibrations.", "The remaining notes are on the crystal's structure and ground state.", "The gap in r²SCAN is typically 20 to 30% too narrow, by our tests."], "structure": {"cell": {"a": 8.539, "b": 4.942, "c": 10.993, "beta": 90.58}, "sites": [["Ga", "2a", 0, 0.0021, 0], ["Al", "4c", 0.2304, 0.6976, 0.3329], ["P", "2b", 0, 0.0005, 0.5], ["P", "4c", 0.2292, 0.6994, 0.8322], ["O", "4c", 0.06, 0.8204, 0.3974], ["O", "4c", 0.0674, 0.7994, 0.8721], ["O", "4c", 0.1304, 0.1819, 0.55], ["O", "4c", 0.1589, 0.212, 0.0578], ["O", "4c", 0.2068, 0.3771, 0.2699], ["O", "4c", 0.2108, 0.4106, 0.7849]], "relaxed_in": "r²SCAN", "starting_structure": "a calculated one from the Materials Project"}, "values": {"bulk_modulus_GPa": 36.6, "shear_modulus_GPa": 31.8, "young_modulus_GPa": 73.9, "poisson_ratio": 0.16, "elastically_stable": true, "elastic_constants_GPa": {"C11": 67.7, "C12": 14.5, "C13": 19.2, "C22": 68.1, "C23": 17.7, "C33": 95.6, "C44": 42.6, "C55": 41.2, "C66": 24.9, "C15": -8.9, "C25": 11.9, "C35": -0.6, "C46": 8.7}, "density_g_per_cm3": 2.93, "hydrostatic_bulk_modulus_GPa": 36.0, "bulk_modulus_bounds_GPa": [36.0, 37.1], "shear_modulus_bounds_GPa": [29.8, 33.7], "universal_anisotropy_index": 0.7, "bulk_over_shear_modulus": 1.15, "young_moduli_along_x_y_z_GPa": [59.0, 58.4, 87.3], "linear_compressibilities_along_x_y_z_per_TPa": [10.5, 10.9, 6.31], "longitudinal_sound_speed_km_per_s": 5.19, "transverse_sound_speed_km_per_s": 3.29, "mean_sound_speed_km_per_s": 3.62, "debye_temperature_K": 460, "minimum_lattice_thermal_conductivity_W_per_m_K": 1.2}, "ground_state": {"method": "r²SCAN", "program": "dft", "energy_above_hull_meV_per_atom": 0, "magnetic_order": "none"}, "run_times": {"this_property": ["r²SCAN relaxation in a fixed cell for the elastic constants, 2 runs (18 atoms, 96 k-points): 4 s (5 steps) and 4 s (6 steps) on one H100 GPU.", "r²SCAN relaxation in a fixed cell for the elastic constants, 5 runs (18 atoms, 96 k-points): from 12 s (5 steps) to 29 s (6 steps) on 16 vCPUs, summing to 94 s.", "r²SCAN relaxation in a fixed cell for the elastic constants, 2 runs (18 atoms, 96 k-points): 28 s (4 steps) and 37 s (5 steps) on 4 vCPUs.", "Together these used 29 vCPU-minutes and 8 s of an H100."]}}